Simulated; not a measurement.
{"stack_from_the_bottom_up": "PtSi(010) | 7 atomic planes of Ta-terminated rock-salt TaN(111) | PtSi(010)", "subject": "The electrical resistance and the adhesion of a thin crystalline layer between two conductors, as at the floor of a via in a chip's wiring.", "series": ["Conductors on both sides of 7 atomic planes of Ta-terminated rock-salt TaN(111) (what changes is the conductor, and with it the match of the lattices)", "Liners between two crystals of PtSi(010) (what changes is the liner, which is one sheet, a film of about 1 nm, or a few such films)"], "method": {"structure": "Plane-wave PAW r²SCAN in our DFT code, at 0 K, with a smooth cutoff centred on 570 eV and no spin–orbit coupling. The slab has 84 atoms and 33 Å², with vacuum beyond it and a dipole correction. Its crystals share one plane lattice, at which each bulk was relaxed along the normal. Each lead's outer planes keep that bulk's spacing, and the upper ones move as one block. The rest was relaxed with 24 k-points in the plane and 0.2 eV of Gaussian smearing, without spin.", "search": "The learned potentials PET-MAD-XS and PET-MAD proposed forms, in 360 relaxations and short anneals. Those varied each crystal's translation and twin, and the number of each lead's atoms at its face (by whole formula units), which come from or go to its bulk. 2 of 2 independent searches ended within 0.01 J/m² of PET-MAD's lowest. r²SCAN relaxed 3 forms, and the lowest that kept both leads' crystals whole is given. The faces, their terminations and orientation, and the repeat were chosen, and not searched. The interfaces were kept sharp, so mixing and reaction weren't tried. A separate search, which let N move, follows the structure.", "resistance": "Landauer transmission at zero bias between two semi-infinite perfect crystals, from plane-wave PAW DFT in our DFT code, in r²SCAN, PBEsol, LAK (the meta-GGA of Lebeda, Aschebrock and Kümmel) and PBEsol+SOC (with spin–orbit coupling), all on one structure. The junction's potential comes from a slab of 124 atoms, with about 15 Å or more of each crystal, k-points that span 38 Å or more, a Gaussian smearing of 0.1 eV and no search for lower electronic states. Each crystal's potential comes from a bulk run of its own. The plane waves fade out smoothly around 570 eV in r²SCAN, 480 eV in PBEsol, 570 eV in LAK and 480 eV in PBEsol+SOC. The conductance per area, G, is averaged over the electrons' energies at 300 K, with the atoms at rest, and is summed over 1,742 inequivalent k-points in r²SCAN, which the program refined. With G₁ and G₂ the perfect crystals' ballistic conductances, the specific resistance is 1/G − (1/G₁ + 1/G₂)/2, a formula that takes the arriving electrons' directions to be randomised. 1 fΩ m² is 10⁻¹⁵ Ω m².", "adhesion": "The work of adhesion parts two materials. A bare lead is left with a perfect, pure face, for which any atoms come from or go to its bulk, and a film stays on its other side. The stack has the same layers from both ends, so only its upper side was parted. Each half keeps the stack's plane lattice, and was shaken and relaxed by r²SCAN, with no search for reconstructions. The energies are single points with 48 k-points and 0.15 eV of smearing, extrapolated to none, each with a search for lower electronic states, which tries other magnetic orders in r²SCAN only. PBEsol and RPBE use r²SCAN's structures, scaled evenly to their own mean volume of the two leads."}, "checks_and_errors": {"resistance": "This method missed its lab check. On sharp joins of 27 pairs of elemental metals, the main method differed from the resistances measured in cold, mostly sputtered multilayers by a factor of 1.8 on average, with 16 too high, and several off by over threefold. A magnet counted by a quarter of the sum of its two spins' resistances. Without the 4 pairs that mix most in those samples the mean factor was 1.6. Where two pairs' measurements differ by over 75%, it ordered them rightly 83% of the time. Through a layer of h-BN it was many orders of magnitude under the one measurement, whose transferred sheet may not have been in clean contact. We found no usable measurement for a conducting liner, a residue or a compound's join. As a second code, SIESTA with TBtrans repeated 88 of our smaller junctions in PBEsol, on the same structures and by the same formula. Of those, 53 had a liner or residue, and 81 were drawn at random. It gave no result on 2 more. It hadn't finished 2 more. Our DFT code's whole resistance differed from SIESTA's by a median 1.9%, and by at most 17%.", "adhesion": "Works of adhesion missed our lab check, on 12 similar pairs, nearly all with Cu. Clean cells at 0 K differed from the measurements, most of which were made hot, by 99% of their size on average (10 too high).", "our_tests_of_these_stacks": "In 12 stacks, longer leads with refined k-points moved the resistance by under 4%, but by 9% through graphene. In eight, denser k-points moved the work by under 1%. Relaxing 4 Å more of each lead moved the work by up to 3%, and the resistance by up to 4% in six joins and by 5, 9 and 21% through three crystalline films. In 11 such stacks drawn at random, a search of twice the effort from another seed found a form over 0.01 J/m² lower once, by 0.08 J/m². The match matters more: Mo(001) | TiN(001) | Mo(001) had about three times the resistance and twice the adhesion with Mo[100] along TiN[110], atom for atom, as with their cube axes aligned, at 8:9 cells. ", "limits": "The film has no vacancies or grain boundaries, and its atoms are at rest, so it lacks a real film's own resistivity, and its resistance needn't rise with its thickness. A real liner is often amorphous, off its formula or oxidised. A small repeat has no widely spaced misfit dislocations, and fixes the crystals' orientation and strain. The given work keeps TaN's Ta face ideal, both in the stack and bare, though the bare face is only a local minimum. "}, "layers_in_r²SCAN": {"lower PtSi": {"crystal": "MnP type", "axes_of_its_indices_A": [5.6, 3.6, 6.0], "surface_cells": 1, "principal_strains_in_the_plane_percent": [1.5, -1.4], "strain_along_the_normal_percent": -0.1}, "TaN": {"crystal": "rock salt", "surface_cells": 4, "principal_strains_in_the_plane_percent": [2.9, -2.9], "height_from_its_lowest_atom_to_its_highest_A": 7.72, "mean_and_largest_distance_of_an_atom_from_its_crystal's_site_A": [0.31, 0.61], "least_angle_between_its_closest_rows_of_metal_or_Si_atoms_and_those_of_the_crystal_below_deg": 15}, "upper PtSi": {"crystal": "MnP type", "axes_of_its_indices_A": [5.6, 3.6, 6.0], "surface_cells": 1, "principal_strains_in_the_plane_percent": [1.5, -1.4], "strain_along_the_normal_percent": -0.1, "least_angle_between_its_closest_rows_of_metal_or_Si_atoms_and_those_of_the_crystal_below_deg": 15}, "atoms_added_to_the_lower_and_the_upper_lead's_perfect_face": [0, 0]}, "resistance": {"by_method": {"r²SCAN": {"specific_resistance_fOhm_m2": 3.65, "conductance_per_fOhm_m2": 0.1664, "perfect_crystal's_ballistic_conductance_per_fOhm_m2": 0.424, "percent_of_channels_reflected": 60.8, "program's_estimate_of_the_k_sum's_error_in_the_conductance_percent": 0.7}, "PBEsol": {"specific_resistance_fOhm_m2": 3.34, "conductance_per_fOhm_m2": 0.1755, "perfect_crystal's_ballistic_conductance_per_fOhm_m2": 0.423, "percent_of_channels_reflected": 58.5, "change_in_the_resistance_on_every_other_k_point_percent": -4.5}, "LAK": {"specific_resistance_fOhm_m2": 4.01, "conductance_per_fOhm_m2": 0.1553, "perfect_crystal's_ballistic_conductance_per_fOhm_m2": 0.411, "percent_of_channels_reflected": 62.3, "change_in_the_resistance_on_every_other_k_point_percent": -4.3}, "PBEsol+SOC": {"specific_resistance_fOhm_m2": 5.02, "conductance_per_fOhm_m2": 0.1324, "perfect_crystal's_ballistic_conductance_per_fOhm_m2": 0.394, "percent_of_channels_reflected": 66.4, "change_in_the_resistance_on_every_other_k_point_percent": -5.3}}, "range_across_methods_as_percent_of_their_mean": 42.0, "what_it_adds_to_a_via_of_10_by_10_nm_in_r²SCAN_ohm": 36.5}, "adhesion": {"TaN | upper PtSi": {"work_of_adhesion_J_m2": {"r²SCAN": 4.1, "PBEsol": 4.34, "RPBE": 3.47}, "work_functions_of_the_parted_faces_in_r²SCAN_eV": {"lower half": 4.79, "upper half": 4.97}}}, "other_low_forms": [{"r²SCAN_energy_over_the_given_form_J_m2": 0.007, "r²SCAN_specific_resistance_fOhm_m2": 4.27, "doubts": ["Some of these results are doubtful; see the notes after them."], "notes_on_the_results": {"doubts": ["In r²SCAN: a crystal's potential in the slab strays from its bulk's by over 0.15 eV somewhere, so the slab may be too short."]}}], "with_copper_for_comparison": {"Cu(111) | 7 atomic planes of Ta-terminated rock-salt TaN(111) | Cu(111)": {"specific_resistance_fOhm_m2": {"r²SCAN": 2.15, "PBEsol": 2.08, "LAK": 2.22}, "least_work_of_adhesion_J_m2": {"r²SCAN": 4.02, "PBEsol": 4.27, "RPBE": 3.26}, "notes": ["These values are for the TaN's ideal Ta face. The lowest form that we found with N moved out from beneath such a face (2 N at the lower face and 2 N at the upper face, where each plane has 9 sites) is 0.63 J/m² lower in r²SCAN (8% of the two interfaces' summed works). Its resistance in fΩ m² is 3.26 in r²SCAN, 3.02 in PBEsol and 3.39 in LAK. Parting that form where it has such N takes 3.08 and 3.06 J/m² in r²SCAN, counted to bare TaN that keeps the moved N, and not to the ideal bare face, which mostly lies higher. That form also has the other twin and another number of atoms at a conductor's face."]}}, "bonds_and_charges_in_r²SCAN": {"lower PtSi | TaN": {"spacing_of_the_two_first_layers_A": 2.19, "their_ranges_of_heights_A": [0.27, 0.13], "pairs_of_the_two_materials": {"Si-N": {"shortest_A": 3.29}, "Si-Ta": {"shortest_A": 2.59, "within_3.07_A": {"per_nm2": 17.9, "mean_A": 2.78}}, "Pt-N": {"shortest_A": 3.48}, "Pt-Ta": {"shortest_A": 2.67, "within_3.37_A": {"per_nm2": 17.9, "mean_A": 2.96}}}, "atoms_at_the_interface": {"lower PtSi": {"Pt": {"atoms": 2, "mean_bader_charge_e": -1.39}, "Si": {"atoms": 2, "mean_bader_charge_e": 0.36}}, "TaN": {"Ta": {"atoms": 4, "mean_bader_charge_e": 1.29}}}}, "TaN | upper PtSi": {"spacing_of_the_two_first_layers_A": 2.19, "their_ranges_of_heights_A": [0.13, 0.27], "pairs_of_the_two_materials": {"N-Si": {"shortest_A": 3.29}, "N-Pt": {"shortest_A": 3.48}, "Ta-Si": {"shortest_A": 2.59, "within_3.07_A": {"per_nm2": 17.9, "mean_A": 2.78}}, "Ta-Pt": {"shortest_A": 2.67, "within_3.37_A": {"per_nm2": 17.9, "mean_A": 2.96}}}, "atoms_at_the_interface": {"TaN": {"Ta": {"atoms": 4, "mean_bader_charge_e": 1.3}}, "upper PtSi": {"Si": {"atoms": 2, "mean_bader_charge_e": 0.36}, "Pt": {"atoms": 2, "mean_bader_charge_e": -1.39}}}}, "the leads' deeper relaxed planes": {"lower PtSi": {"Pt": {"atoms": 6, "mean_bader_charge_e": -1.15}, "Si": {"atoms": 6, "mean_bader_charge_e": 1.2}}, "upper PtSi": {"Si": {"atoms": 6, "mean_bader_charge_e": 1.2}, "Pt": {"atoms": 6, "mean_bader_charge_e": -1.15}}}, "net_bader_charge_e_per_nm2": {"lower PtSi": -5.2, "TaN": 10.3, "upper PtSi": -5.2}}, "notes": ["These values are for the TaN's ideal Ta face. The lowest form that we found with N moved out from beneath such a face (1 N at the lower face and 2 N at the upper face, where each plane has 4 sites) is 0.92 J/m² lower in r²SCAN (11% of the two interfaces' summed works). Its resistance in fΩ m² is 5.63 in r²SCAN, 5.55 in PBEsol and 5.68 in LAK. Parting that form where it has such N takes 3.40 and 2.84 J/m² in r²SCAN, counted to bare TaN that keeps the moved N, and not to the ideal bare face, which mostly lies higher.", "The TaN is buckled or distorted, with its atoms 0.3 Å from its crystal's sites on average, and up to 0.6 Å."], "structure": {"about": "The relaxed slab. Its first 12 atoms and its next 12 are perfect crystal, which the lower and the upper lead continue.", "cell_A": [[5.5391, 0.0, 0.0], [0.0, 6.04, 0.0], [0.0, 0.0, 47.0]], "atoms_A": [["Pt", 3.721, 0.672, 10.105], ["Pt", 0.951, 1.352, 10.105], ["Si", 4.742, 3.015, 10.105], ["Si", 1.972, 5.049, 10.105], ["Pt", 3.787, 4.372, 8.303], ["Pt", 1.017, 3.692, 8.303], ["Si", 2.766, 2.029, 8.303], ["Si", -0.004, -0.005, 8.303], ["Pt", 3.721, 0.672, 6.5], ["Pt", 0.951, 1.352, 6.5], ["Si", 4.742, 3.015, 6.5], ["Si", 1.972, 5.049, 6.5], ["Si", 1.283, 0.076, 36.411], ["Si", 4.052, 2.109, 36.411], ["Pt", 2.304, 3.772, 36.411], ["Pt", 5.073, 4.452, 36.411], ["Si", 3.259, 5.129, 38.214], ["Si", 0.489, 3.096, 38.214], ["Pt", 2.238, 1.432, 38.214], ["Pt", 5.007, 0.752, 38.214], ["Si", 1.283, 0.076, 40.016], ["Si", 4.052, 2.109, 40.016], ["Pt", 2.304, 3.772, 40.016], ["Pt", 5.073, 4.452, 40.016], ["Pt", 3.79, 0.57, 17.19], ["Pt", 1.028, 1.426, 17.104], ["Si", 4.608, 2.913, 17.374], ["Si", 1.848, 5.097, 17.373], ["Pt", 3.748, 4.297, 15.51], ["Pt", 0.984, 3.763, 15.491], ["Si", 2.786, 2.026, 15.504], ["Si", 5.51, 6.019, 15.504], ["Pt", 3.72, 0.66, 13.677], ["Pt", 0.95, 1.363, 13.715], ["Si", 4.725, 3.01, 13.712], ["Si", 1.96, 5.06, 13.712], ["Pt", 3.782, 4.364, 11.902], ["Pt", 1.012, 3.706, 11.918], ["Si", 2.755, 2.031, 11.9], ["Si", -0.004, 0.003, 11.91], ["Ta", 3.189, 1.821, 19.525], ["Ta", 0.63, 3.355, 19.397], ["Ta", 3.496, 4.776, 19.415], ["Ta", 0.5, 0.269, 19.45], ["N", 4.312, 3.274, 20.633], ["N", 1.048, 4.832, 20.91], ["N", 4.269, 0.314, 20.632], ["N", 1.212, 1.804, 20.785], ["Ta", 4.838, 1.814, 22.089], ["Ta", 2.301, 3.359, 21.869], ["Ta", 4.787, 4.821, 22.069], ["Ta", 2.304, 0.261, 21.835], ["N", 0.431, 3.321, 23.188], ["N", 2.79, 4.829, 23.392], ["N", 0.467, 0.296, 23.124], ["N", 2.826, 1.804, 23.328], ["Ta", 0.956, 1.766, 24.647], ["Ta", 3.959, 3.311, 24.427], ["Ta", 0.953, 4.864, 24.681], ["Ta", 4.009, 0.304, 24.447], ["N", 2.045, 3.321, 25.731], ["N", 4.527, 4.81, 25.884], ["N", 2.209, 0.293, 25.606], ["N", 4.485, 1.85, 25.884], ["Ta", 2.627, 1.77, 27.119], ["Ta", 0.068, 3.304, 26.992], ["Ta", 2.757, 4.856, 27.067], ["Ta", 5.3, 0.349, 27.101], ["Si", 1.409, 0.027, 29.143], ["Si", 4.188, 2.212, 29.142], ["Pt", 2.228, 3.698, 29.411], ["Pt", 5.005, 4.555, 29.326], ["Si", 3.286, 5.146, 31.012], ["Si", 0.471, 3.098, 31.012], ["Pt", 2.272, 1.362, 31.025], ["Pt", 5.047, 0.828, 31.007], ["Si", 1.296, 0.065, 32.803], ["Si", 4.07, 2.115, 32.804], ["Pt", 2.306, 3.762, 32.801], ["Pt", 5.075, 4.465, 32.839], ["Si", 3.259, 5.122, 34.606], ["Si", 0.501, 3.094, 34.617], ["Pt", 2.244, 1.419, 34.598], ["Pt", 5.012, 0.761, 34.615]]}, "forms_with_N_moved_into_an_interface": {"method": "A separate search moved N from the plane just beneath either Ta face into the interface, and left vacancies. An N counts as moved if it ends beyond the outer Ta plane's mean height. In 360 relaxations, the learned potentials PET-MAD-XS and PET-MAD varied how many moved, their places and the crystals' translation. r²SCAN relaxed their lowest form for 5 counts of moved N. The share between the two faces is the potentials' choice, and an energy covers both. N wasn't taken from deeper planes or dissolved in a neighbour, so a lower form may well exist, and no barrier was calculated. The single points, transmissions and partings are made as for the given form, and the last two only where this one is lower.", "r²SCAN_energy_over_the_lowest_ideal_form_on_the_relaxations'_k_points_J_m2": {"1 N at the lower face and 0 at the upper": -0.39, "1 N at the lower face and 1 at the upper": -0.89, "1 N at the lower face and 2 at the upper": -0.92, "2 N at the lower face and 2 at the upper": -0.86, "2 N at the lower face and 3 at the upper": -0.14}, "the_lowest": {"form": "At lower PtSi | TaN, 1 N, for a plane's 4, lies 1.0 Å beyond the mean height of the TaN's outer Ta plane, and 1.7 Å from the nearest atom (Si) of the other material. At TaN | upper PtSi, 2 N, for a plane's 4, lie 1.0 to 1.1 Å beyond the mean height of the TaN's outer Ta plane, and 1.7 Å from the nearest atom (Si) of the other material.", "single_point_energy_over_the_given_form_J_m2": {"r²SCAN": -0.92, "PBEsol": -0.57, "RPBE": -0.83}, "specific_resistance_fOhm_m2": {"r²SCAN": 5.63, "PBEsol": 5.55, "LAK": 5.68}, "work_of_adhesion_with_the_moved_N_left_on_the_TaN_J_m2": {"lower PtSi | TaN": {"r²SCAN": 3.4, "PBEsol": 3.61, "RPBE": 2.74}, "TaN | upper PtSi": {"r²SCAN": 2.84, "PBEsol": 3.03, "RPBE": 2.14}}, "notes": ["Its work is counted to a bare face that keeps that N, whereas the given form's is counted to the ideal one. So it can be the smaller though this stack is lower, and a cut that takes the N from the TaN wasn't tried.", "The TaN's distortion and the other material's face can change too, so the changes in energy and resistance needn't be the moved N's alone."], "structure": {"about": "The relaxed slab. Its first 12 atoms and its next 12 are perfect crystal, which the lower and the upper lead continue.", "cell_A": [[5.5391, 0.0, 0.0], [0.0, 6.04, 0.0], [0.0, 0.0, 47.0]], "atoms_A": [["Pt", 3.721, 0.672, 10.105], ["Pt", 0.951, 1.352, 10.105], ["Si", 4.742, 3.015, 10.105], ["Si", 1.972, 5.049, 10.105], ["Pt", 3.787, 4.372, 8.303], ["Pt", 1.017, 3.692, 8.303], ["Si", 2.766, 2.029, 8.303], ["Si", -0.004, -0.005, 8.303], ["Pt", 3.721, 0.672, 6.5], ["Pt", 0.951, 1.352, 6.5], ["Si", 4.742, 3.015, 6.5], ["Si", 1.972, 5.049, 6.5], ["Si", 1.831, 3.088, 36.694], ["Si", 4.601, 5.121, 36.694], ["Pt", 2.852, 0.744, 36.694], ["Pt", 0.082, 1.424, 36.694], ["Si", 3.807, 2.101, 38.496], ["Si", 1.037, 0.068, 38.496], ["Pt", 2.786, 4.444, 38.496], ["Pt", 0.016, 3.764, 38.496], ["Si", 1.831, 3.088, 40.299], ["Si", 4.601, 5.121, 40.299], ["Pt", 2.852, 0.744, 40.299], ["Pt", 0.082, 1.424, 40.299], ["Pt", 3.78, 0.519, 17.194], ["Pt", 1.069, 1.459, 17.285], ["Si", 4.677, 2.802, 17.051], ["Si", 1.795, 5.168, 17.515], ["Pt", 3.776, 4.301, 15.331], ["Pt", 1.012, 3.779, 15.663], ["Si", 2.757, 2.006, 15.513], ["Si", 5.526, 6.028, 15.584], ["Pt", 3.722, 0.668, 13.637], ["Pt", 0.956, 1.354, 13.778], ["Si", 4.744, 2.982, 13.631], ["Si", 1.943, 5.047, 13.768], ["Pt", 3.781, 4.368, 11.863], ["Pt", 1.014, 3.703, 11.955], ["Si", 2.748, 2.035, 11.89], ["Si", 0.005, 0.004, 11.923], ["Ta", 3.193, 1.851, 19.608], ["Ta", 0.504, 3.382, 19.601], ["Ta", 3.28, 4.852, 19.655], ["Ta", 0.459, 0.317, 19.62], ["N", 4.196, 3.382, 18.588], ["N", 1.406, 4.886, 20.891], ["N", 4.167, 0.352, 20.86], ["N", 1.377, 1.85, 20.858], ["Ta", 5.014, 1.982, 21.989], ["Ta", 2.515, 3.356, 22.014], ["Ta", 5.05, 4.755, 22.009], ["Ta", 2.353, 0.401, 22.11], ["N", 0.555, 3.333, 23.313], ["N", 3.244, 4.909, 23.343], ["N", 0.537, 0.371, 23.307], ["N", 3.355, 1.798, 23.407], ["Ta", 1.539, 1.962, 24.679], ["Ta", 4.196, 3.394, 24.693], ["Ta", 1.386, 4.83, 24.694], ["Ta", 4.358, 0.176, 24.698], ["N", 2.42, 3.428, 28.117], ["N", 5.2, 4.787, 28.119], ["N", 2.466, 0.364, 25.834], ["N", 5.204, 1.807, 25.839], ["Ta", 3.364, 1.858, 27.089], ["Ta", 0.576, 3.317, 27.061], ["Ta", 3.357, 4.883, 27.065], ["Ta", 0.6, 0.307, 27.077], ["Si", 1.887, 2.893, 29.664], ["Si", 4.66, 5.322, 29.664], ["Pt", 2.713, 0.588, 29.49], ["Pt", 5.48, 1.589, 29.482], ["Si", 3.808, 2.085, 31.208], ["Si", 1.036, 0.087, 31.207], ["Pt", 2.803, 4.404, 31.345], ["Pt", 0.033, 3.807, 31.343], ["Si", 1.834, 3.08, 33.115], ["Si", 4.603, 5.129, 33.115], ["Pt", 2.856, 0.761, 33.081], ["Pt", 0.086, 1.408, 33.084], ["Si", 3.807, 2.099, 34.889], ["Si", 1.038, 0.069, 34.89], ["Pt", 2.788, 4.45, 34.897], ["Pt", 0.019, 3.759, 34.898]]}}}, "run_times": ["r²SCAN relaxation of a bulk crystal, in our DFT code (8 atoms): 27 s on 16 vCPUs (AMD EPYC).", "r²SCAN relaxation of a bulk crystal, in our DFT code (2 atoms): 7 s on 8 vCPUs (AMD EPYC).", "r²SCAN relaxation of the bulk crystals on their common plane lattice, in our DFT code (8 atoms): 77 s on 16 vCPUs (AMD EPYC).", "search for the stack's forms with the learned potentials PET-MAD-XS and PET-MAD, 2 runs (84 atoms): 537 to 570 s each on 16 vCPUs (AMD EPYC).", "r²SCAN relaxation of the stack, in our DFT code, 3 runs (84 atoms): 1,001 to 2,482 s each on 16 vCPUs (AMD EPYC, Intel Xeon).", "r²SCAN single point, in our DFT code, in which at least one calculation stopped for want of memory, 3 runs: 678 to 1,486 s each on 16 vCPUs (Intel Xeon).", "r²SCAN single point, in our DFT code, 3 runs (84 atoms): 62 to 71 s each on one H100.", "r²SCAN relaxation of one of the parted halves, in our DFT code, 4 runs (28 to 56 atoms): 57 to 725 s each on 16 vCPUs (AMD EPYC, Intel Xeon).", "r²SCAN single point, in our DFT code, 6 runs (28 to 56 atoms): 269 to 2,780 s each on 16 vCPUs (AMD EPYC, Intel Xeon).", "PBEsol relaxation of a bulk crystal, in our DFT code (8 atoms): 21 s on 16 vCPUs (AMD EPYC).", "PBEsol single point, in our DFT code, 5 runs (28 to 56 atoms): 189 to 971 s each on 16 vCPUs (AMD EPYC, Intel Xeon).", "RPBE relaxation of a bulk crystal, in our DFT code (8 atoms): 25 s on 16 vCPUs (AMD EPYC).", "RPBE single point, in our DFT code, 6 runs (28 to 56 atoms): 182 to 1,610 s each on 16 vCPUs (AMD EPYC, Intel Xeon).", "PBEsol single point, in our DFT code, in which at least one calculation stopped for want of memory, 3 runs: 201 to 814 s each on 16 vCPUs (AMD EPYC, Intel Xeon).", "PBEsol single point, in our DFT code, 3 runs (56 to 84 atoms): 35 to 44 s each on one H100.", "RPBE single point, in our DFT code, in which at least one calculation stopped for want of memory, 2 runs: 171 to 401 s each on 16 vCPUs (AMD EPYC, Intel Xeon).", "RPBE single point, in our DFT code, 2 runs (84 atoms): 41 to 43 s each on one H100.", "r²SCAN transmission in our DFT code, 5 runs (124 atoms): 60 to 291 s each on one H100.", "PBEsol transmission in our DFT code, 2 runs (124 atoms): 46 to 54 s each on one H100.", "LAK transmission in our DFT code, 2 runs (124 atoms): 62 to 63 s each on one H100.", "PBEsol+SOC transmission in our DFT code (124 atoms): 231 s on one H100.", "search for forms with N moved into an interface with the learned potentials PET-MAD-XS and PET-MAD (84 atoms): 297 s on 16 vCPUs (Intel Xeon).", "r²SCAN relaxation of the stack, in our DFT code, 5 runs (84 atoms): 36 to 51 s each on one H100.", "r²SCAN relaxation of one of the parted halves, in our DFT code, 2 runs (56 atoms): 16 to 17 s each on one H100."]}